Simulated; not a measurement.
{"formula": "WMo2Se2S4", "space_group": "P-6m2", "property": "relaxed structure and formation energy", "method": {"name": "r²SCAN+rVV10", "program": "dft", "known_error": "On layered crystals in our tests, it missed measured formation enthalpies by 0.08 eV per atom and volumes by 1.9% on average. Its competing phases and elements may have used any of our builds. Put on one zero, their energies agreed within 0.13 meV per atom in nine of ten, but about one magnetic run in fifty ended in another state."}, "notes": ["The values with spin–orbit coupling rest on a further run, with no atom moved. All the others leave it out.", "The hull is built from a list of measured and predicted phases of these elements, in the same method. Most of those were relaxed by a learned potential and then loosely by DFT, which in a few left the potential's cell as it was.", "In our tests the cohesive energies of 22 transition metals missed by 0.4 eV per atom on average, and a compound carries its elements' errors in proportion.", "A label such as S1 counts that element's sites, in the structure's order.", "Through its 6 Se, W shares edges with 6 W. Through its 6 S, Mo shares edges with 6 Mo.", "The formation energy is relative to bcc W, bcc Mo, trigonal Se and orthorhombic S₈.", "With spin–orbit coupling a gap in r²SCAN+rVV10 is usually too narrow, so it needn't be nearer the real one than the gap without."], "caution": "Some of these results are doubtful; see the notes after them.", "values": {"formation_energy_eV_per_atom": -0.847, "energy_above_hull_meV_per_atom": 41, "cohesive_energy_eV_per_atom": 5.08, "band_gap_eV": 0.76, "gap_is_direct": true, "least_direct_gap_eV": 0.76, "density_g_per_cm3": 6.27, "volume_Å3_per_atom": 19.48, "magnetic_order": "none", "formation_energy_with_spin_orbit_eV_per_atom": -0.838, "band_gap_with_spin_orbit_eV": 0.53, "least_direct_gap_with_spin_orbit_eV": 0.53, "dimensions_of_bonding": 2, "is_polar": false, "nearest_neighbours_Å": {"Mo–S": 2.41, "W–Se": 2.51}, "neighbours": {"W": "6 Se at 2.51 Å and 6 W at 3.21 Å [WSe₆ trigonal prism]", "Mo": "6 S at 2.41 Å and 6 Mo at 3.21 Å [MoS₆ trigonal prism]", "Se": "3 W at 2.51 Å", "S1": "3 Mo at 2.41 Å", "S2": "3 Mo at 2.41 Å"}, "lowest_mixture_of_other_formulas": [{"formula": "Mo3Se4S2", "space_group": "Cmcm", "share_of_atoms": 0.5, "formation_energy_eV_per_atom": -0.834, "structure_is_from": "our own calculations"}, {"formula": "WS2", "space_group": "P6_3/mmc", "share_of_atoms": 0.333, "formation_energy_eV_per_atom": -0.916, "structure_is_from": "the Materials Project"}, {"formula": "MoS2", "space_group": "P6_3/mmc", "share_of_atoms": 0.167, "formation_energy_eV_per_atom": -0.991, "structure_is_from": "the Materials Project"}], "energy_above_that_mixture_meV_per_atom": 41}, "structure": {"cell": {"a": 3.214, "c": 19.597}, "sites": [["W", "1a", 0, 0, 0], ["Mo", "2h", "1/3", "2/3", 0.327], ["Se", "2h", "1/3", "2/3", 0.0866], ["S", "2g", 0, 0, 0.2483], ["S", "2g", 0, 0, 0.4057]], "relaxed_in": "r²SCAN+rVV10", "before_relaxation": {"source": "a calculated one from the Alexandria database", "space_group": "P-6m2", "cell": {"a": 3.233, "c": 21.913}, "sites": [["W", "1a", 0, 0, 0], ["Mo", "2h", "1/3", "2/3", 0.3326], ["Se", "2h", "1/3", "2/3", 0.0783], ["S", "2g", 0, 0, 0.2618], ["S", "2g", 0, 0, 0.4033]]}}, "notes_on_the_results": {"notes": ["DFT reaches this structure both by itself and after a learned potential has taken the relaxation's first steps. No distortion of lower symmetry was looked for, except any that an order of spins or orbitals brings, so the crystal may be unstable against one.", "The strongest bonds, judged by their lengths, form layers, and the shortest contact between those is Se–S at 3.67 Å.", "Another structure of this formula, one from the Materials Project in space group P3m1, lies 6 meV per atom below the crystal. That structure has a formation energy of −0.852 eV per atom and 18.9 Å³ per atom, and is listed with 9 atoms in its primitive cell. On its own mesh of k-points, that structure's gap is 0.9 eV in r²SCAN+rVV10 (a full calculation, which looks between those k-points, may find it up to 1 eV narrower, or closed).", "No moments survive from a start with parallel spins.", "The band gap is direct, at H. The conduction bands are as low at K, to within 0.01 eV.", "At its size, the gap in r²SCAN+rVV10 is typically 20 to 40% too narrow, by our tests, and can be under half the real one."]}, "run_times": {"relaxation_and_ground_state": ["The learned potential PET-MAD, first guess at the structure, which DFT may not use (9 atoms): 12 s on 4 vCPUs (Intel Xeon).", "r²SCAN+rVV10 single point, 3 runs (9 atoms): from 8 s (128 k-points) to 16 s (98 k-points, spin-polarised) on 4 vCPUs, summing to 36 s.", "r²SCAN+rVV10 relaxation, 4 runs (9 atoms): from 10 s (98 k-points, 4 steps) to 23 s (98 k-points, 7 steps) on 4 vCPUs, summing to 56 s.", "r²SCAN+rVV10 relaxation (9 atoms, 288 k-points, 2 steps): 8 s on 16 vCPUs (AMD EPYC).", "r²SCAN+rVV10 single point with band energies (9 atoms, 200 k-points, bands at 92 k-points): 11 s on 16 vCPUs (AMD EPYC).", "r²SCAN+rVV10 single point with band energies, 2 runs (9 atoms, 200 k-points): 16 s (bands at 25 k-points) and 17 s (bands at 21 k-points) on 4 vCPUs.", "r²SCAN+rVV10+SOC single point with band energies, 2 runs (9 atoms, 128 k-points): 7 s (bands at 11 k-points) and 11 s (with a search for the band edges over many further k-points) on 16 vCPUs (AMD EPYC).", "Together these used 19 vCPU-minutes."]}}